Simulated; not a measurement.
{"formula": "VCl3·6H2O", "space_group": "P2_1/c", "property": "refractive index and optical absorption", "method": {"name": "r²SCAN+U+rVV10 by independent particles, moved to HSE06's gap, without excitons, local fields, phonons or spin–orbit coupling", "program": "dft", "known_error": "We have no test on magnets, and in our tests on 54 other crystals with direct gaps over 1.2 eV, it missed the refractive index measured below the gap by 3% on average."}, "notes": ["In a magnet one shift for all transitions is crude, and those within an ion's own shell, which colour many such crystals, are missing.", "The onsets share the error of HSE06's gap. In our tests on seven magnetic oxides of Ti or V, HSE06's gap was 0.9 to 2.2 eV wider than the measured one.", "Coordinates of k are in the reciprocal axes of the conventional cell.", "The remaining notes are on the crystal's structure and ground state.", "In our tests on oxides, the gap in r²SCAN with a U missed measured ones by 0.5 eV on average, and was about as often too wide as too narrow.", "r²SCAN+U+rVV10 can choose the wrong magnetic order, or give one to a crystal that really has none."], "caution": "Some of these results are doubtful; see the notes after them.", "structure": {"cell": {"a": 6.44, "b": 6.236, "c": 11.555, "beta": 97.56}, "sites": [["V", "2a", 0, 0, 0], ["O", "4e", 0.0869, 0.2266, 0.4299], ["O", "4e", 0.1782, 0.6626, 0.4012], ["O", "4e", 0.2055, 0.4995, 0.1972], ["H", "4e", 0.0112, 0.6291, 0.1185], ["H", "4e", 0.1989, 0.6018, 0.3233], ["H", "4e", 0.208, 0.1579, 0.6944], ["H", "4e", 0.2242, 0.1579, 0.4505], ["H", "4e", 0.3052, 0.7388, 0.4343], ["H", "4e", 0.3307, 0.5416, 0.1638], ["Cl", "2d", 0.5, 0, 0.5], ["Cl", "4e", 0.2835, 0.014, 0.1555]], "relaxed_in": "r²SCAN+U+rVV10 (U = 1 eV on V)", "starting_structure": "a calculated one from the Materials Project"}, "values": {"refractive_index_at_long_wavelengths": 1.6, "electronic_permittivity": 2.57, "refractive_index_at_589_nm": 1.62, "refractive_index_at_589_nm_by_polarisation": {"at 35° from c": 1.59, "along b": 1.6, "at 42° from a": 1.67}, "birefringence_at_long_wavelengths": 0.078, "birefringence_at_589_nm": 0.084, "abbe_number": 47, "onset_of_direct_absorption_at_1_per_μm_eV": 3.56, "onset_above_band_gap_eV": 0.14, "onset_of_direct_absorption_at_10_per_μm_eV": 6.17, "direct_absorption_at_589_nm_per_μm": 0, "efficiency_of_an_ideal_solar_cell_0.5_μm_thick_by_direct_absorption_percent": 0.3}, "ground_state": {"method": "r²SCAN+U+rVV10", "program": "dft", "energy_above_hull_meV_per_atom": 0, "magnetic_order": "ferromagnetic", "kind_of_order_is_decided_in_this_method": false}, "notes_on_the_results": {"notes": ["Every transition is moved up by 1.59 eV, which makes the least direct gap 3.45 eV, as in HSE06. The band gap in HSE06 is 3.42 eV, and without phonons nothing is absorbed between the two.", "The transition across r²SCAN+U+rVV10's least direct gap, at the zone-boundary point k = (0.5, 0, 0), is forbidden or nearly so: its Kane energy 2|p|²/m is under 0.01 eV. No transition at that point up to 3.0 eV higher has a mean Kane energy of 1 eV.", "Some polarisation reaches 1 per μm at 3.54 eV, but from 3.61 to 4.75 eV none does, and only at 4.89 eV do they all. The first polarisation lies at 34° from c and the last along b, 90° apart. In between, the strongest absorption falls back to 0.00 per μm, at 3.98 eV.", "Up to 10 eV, the mean ε₂, smoothed by 0.1 eV, has peaks of 2.0 at 7.3 eV and 2.0 at 7.9 eV.", "A weaker band lies below the main absorption, and the onset at 1 per μm may be either's.", "The remaining notes are on the crystal's structure and ground state.", "The magnetic order is undecided, since the lowest states are too close to rank with confidence.", "The gap depends on the order: in r²SCAN+U+rVV10 and on the same k-points, another state, with opposed spins and no net moment, has a gap that is 0.07 eV wider."]}, "run_times": {"this_property": ["HSE06 single point with band energies (44 atoms, 18 k-points, bands at 6 k-points, spin-polarised): 54 s on 16 vCPUs (AMD EPYC).", "r²SCAN+U+rVV10 single point with independent-particle optics (44 atoms, 96 k-points, 204 bands, k·p interpolation between the k-points, spin-polarised): 99 s on 16 vCPUs (AMD EPYC).", "r²SCAN+U+rVV10 single point with independent-particle optics (44 atoms, 96 k-points, 1 k-point for the optics, 68 empty bands, spin-polarised): 86 s on 16 vCPUs (AMD EPYC).", "Together these used 64 vCPU-minutes."]}}